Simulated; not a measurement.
{"material": "amorphous SiO₂/largely crystalline HfO₂ with an oxide layer of 75% Ca and 25% V", "family": "dipole layers between amorphous silica and largely crystalline hafnia", "design": {"dopant": "Ca", "codopant": "V", "share": 25}, "added_cations_1e14_per_cm2": {"Ca": 5.44, "V": 1.81}, "method": "Learned potentials made this structure. NEP89 quenched the two films, and PET-MAD relaxed them, and then, with every mass set to 25 u, melted the middle of the stack at 5000 K, held it at 3200 K for 4.5 ps, cooled it to 1400 K in 9 ps and then to 100 K, and relaxed it. r²SCAN at 500 eV (PAW, Γ point, dipole correction) then relaxed it for up to 12 steps, towards 0.12 eV/Å. Atoms tagged 0 stayed where the potentials put them, and those tagged 2 moved as one body. The undoped stacks' and crystalline oxides' values were calculated beforehand in the DFT code, with the same PAW files. A threshold shift is the vacuum step of a blank, which is the same stack with a layer of HfO₂, less this stack's.", "check_against_measurements": "This method missed its check: for six elements, differences between mean shifts were 0.32 V off, where 0.25 was allowed and predicting no change gives 0.44. That supports a large change's direction, and not its size. The other quantities are unchecked. No measured shift was compared for Ca. No measured shift was compared for V.", "limits": "There is no silicon channel, gate metal or fixed charge, and the layer was put at the interface by hand. The potentials have no explicit long-range electrostatics. PET-MAD's energies favour large dipoles more than r²SCAN's do, so it probably exaggerates differences between layers. The slab's free faces can set its gap. The melt's height is fixed by an assumed volume for each oxide, which the added thickness mostly repeats.", "note": "This is one small glass. Its step scatters from glass to glass by 0.6 to 1.2 V, depending on the layer, so only the mean of many is a prediction. A state's shares are as the DFT code divides it among the atoms, and another division would give other shares.", "zero_of_the_shifts": "The blank only adds HfO₂ to HfO₂, which should shift nothing, yet its vacuum step lies 0.26 ± 0.05 V from that of the stack with no layer, for an unknown cause. So the zero of these shifts is unsure by about that much, and those from the blank were mostly more negative than the measured ones.", "threshold_shift_of_all_cells_V": {"mean": -0.585, "standard_error": 0.078, "cells": 127, "mean_from_the_stack_with_no_layer": -0.326}, "r2SCAN": {"vacuum_step_hafnia_less_silica_eV": -0.347, "slab_gap_eV": 2.058, "highest_filled_state_shares": {"Si": 0.0, "O": 0.95, "Hf": 0.04, "Ca": 0.0, "V": 0.0}, "lowest_empty_state_shares": {"Si": 0.0, "O": 0.28, "Hf": 0.01, "Ca": 0.01, "V": 0.7}, "threshold_shift_V": -0.92, "largest_force_left_eV_per_angstrom": 0.111, "dopants": {"Ca": {"effective_coordination_number": 5.07, "oxygen_bond_angstrom": 2.333, "share_of_its_oxygens_on_Si": 0.48, "share_of_its_oxygens_on_Hf": 0.44}, "V": {"effective_coordination_number": 3.99, "oxygen_bond_angstrom": 1.761, "share_of_its_oxygens_on_Si": 0.11, "share_of_its_oxygens_on_Hf": 0.56}}, "Si_O_Si_bridges": 43, "oxygens_on_one_Si": 10, "O_O_bonds": 0}, "structure_from_the_learned_potentials": {"cell_angstrom": [10.5, 10.5, 29.0], "elements": "Si O Si O O O O O O Si O O Si O O O Si O O O Si O O O Si O O O O O Si O Si Si Si Si Si Si O O O O O Si Si O O O Si O O Si O Si Si O O Si O Si O O O O Si O O O O O Si O O O O Hf O O O O Hf O O Hf O Hf Hf O O O O O Hf O Hf O Hf O Hf Hf Hf O Hf O Hf O Hf O Hf O O Hf O O Hf O Hf O O O O O O Hf Hf Hf Hf O O O O Hf O O O O O O O O O Hf O O O Ca O O V O O O Ca O O Ca O Ca Ca V O Ca O", "tags": "1101011001111011100000001111101011110001110010010010100110011011100100011222211212221212111121121112121222112221121122111211122112222222111122121111111111111111111", "positions_angstrom": [[10.087, 5.207, 11.176], [6.745, 4.8, 12.273], [9.562, 9.841, 6.568], [6.991, 8.995, 10.668], [8.583, 8.67, 5.96], [9.543, 3.935, 10.332], [2.588, 1.912, 13.386], [3.155, 3.699, 8.123], [9.185, 4.072, 5.863], [3.672, 6.042, 11.484], [3.792, 9.762, 10.687], [6.804, 3.58, 15.154], [6.485, 7.909, 9.565], [2.905, 9.26, 7.855], [2.234, 7.98, 9.973], [7.815, 1.848, 10.429], [3.464, 8.83, 9.332], [1.441, 1.63, 7.558], [7.373, 2.01, 6.042], [2.531, 6.176, 7.573], [7.741, 3.559, 6.494], [5.068, 5.57, 7.852], [2.299, 7.861, 5.632], [6.284, 1.317, 8.314], [4.188, 9.004, 12.143], [1.381, 2.794, 9.875], [1.67, 2.551, 15.672], [4.218, 8.657, 16.339], [8.297, 9.747, 12.922], [8.574, 0.166, 7.585], [7.051, 8.99, 12.3], [7.752, 3.458, 8.15], [1.274, 7.431, 11.146], [6.948, 2.503, 9.292], [5.597, 3.76, 11.782], [5.765, 2.514, 14.583], [7.122, 0.737, 7.058], [2.515, 6.272, 5.955], [0.587, 4.054, 7.578], [3.058, 9.16, 13.213], [4.212, 4.635, 12.161], [3.555, 5.625, 9.952], [2.121, 0.061, 5.654], [1.067, 1.28, 5.99], [7.402, 6.181, 11.83], [4.037, 5.784, 5.478], [10.129, 0.573, 5.655], [10.37, 1.634, 11.817], [3.575, 5.255, 8.407], [0.416, 9.106, 7.079], [4.252, 2.808, 15.173], [7.108, 8.424, 6.659], [8.996, 5.968, 12.087], [5.492, 5.781, 6.292], [1.964, 9.177, 6.529], [4.914, 8.091, 9.128], [4.542, 7.378, 11.794], [1.657, 3.068, 8.295], [7.347, 8.009, 8.218], [0.204, 2.922, 10.981], [6.896, 6.501, 10.323], [6.373, 9.893, 6.499], [2.208, 6.389, 12.1], [0.312, 6.371, 10.359], [2.916, 1.806, 14.955], [0.985, 2.749, 5.28], [1.237, 5.369, 5.407], [5.762, 2.572, 12.891], [6.233, 7.219, 6.026], [6.572, 4.59, 5.966], [0.334, 4.105, 5.978], [5.749, 3.342, 10.219], [0.621, 9.745, 19.722], [2.327, 8.212, 21.899], [0.564, 3.279, 23.714], [4.076, 7.098, 22.186], [5.822, 5.692, 21.7], [0.539, 4.383, 19.084], [2.349, 1.91, 18.152], [7.58, 0.472, 23.651], [4.074, 2.989, 18.284], [4.072, 3.283, 23.712], [0.571, 0.47, 23.657], [4.07, 1.848, 22.188], [10.022, 1.418, 17.841], [0.576, 7.096, 22.192], [9.395, 5.565, 19.57], [7.568, 3.281, 23.71], [7.739, 4.515, 19.035], [9.3, 6.728, 18.007], [0.583, 1.72, 20.174], [0.509, 8.49, 12.04], [9.319, 4.431, 23.287], [5.667, 4.135, 17.797], [5.864, 5.456, 19.502], [2.315, 0.435, 21.702], [9.457, 0.465, 19.469], [3.492, 0.376, 15.516], [7.571, 4.369, 16.863], [2.318, 4.43, 23.287], [2.137, 0.478, 19.577], [5.82, 2.963, 21.892], [4.11, 8.157, 18.442], [4.069, 5.722, 23.654], [0.566, 1.845, 22.185], [4.082, 8.531, 23.714], [7.566, 7.853, 17.85], [2.447, 6.92, 18.018], [5.821, 4.432, 23.281], [7.576, 8.531, 23.712], [5.827, 8.215, 21.891], [5.702, 0.433, 19.585], [0.636, 6.763, 20.09], [9.319, 5.691, 21.707], [2.268, 5.508, 19.542], [5.311, 1.288, 17.732], [9.329, 9.684, 23.283], [9.33, 8.213, 21.899], [5.974, 9.346, 18.353], [3.825, 9.726, 19.626], [8.766, 9.336, 18.469], [0.581, 8.528, 23.72], [4.026, 4.366, 19.778], [5.548, 10.258, 16.335], [0.607, 2.981, 17.414], [7.572, 1.847, 22.181], [5.829, 9.68, 23.282], [7.492, 6.886, 19.982], [4.17, 1.752, 20.032], [5.824, 0.438, 21.7], [7.567, 5.724, 23.659], [7.576, 7.098, 22.186], [4.073, 0.472, 23.656], [2.317, 2.959, 21.902], [9.325, 0.438, 21.696], [2.312, 5.687, 21.704], [5.638, 6.845, 18.033], [3.684, 5.749, 15.258], [4.054, 6.886, 20.059], [1.129, 5.245, 15.517], [0.57, 5.72, 23.664], [2.328, 9.681, 23.288], [7.53, 1.242, 19.96], [9.318, 2.966, 21.894], [7.1, 7.414, 12.865], [1.52, 0.148, 12.537], [5.601, 9.561, 12.752], [9.445, 3.853, 16.754], [2.403, 5.897, 16.313], [6.248, 1.013, 14.913], [6.964, 8.849, 16.058], [2.027, 9.688, 17.43], [0.413, 8.204, 18.251], [0.958, 9.968, 14.849], [0.62, 4.213, 12.041], [5.679, 7.046, 15.297], [1.79, 7.684, 15.717], [9.894, 8.443, 13.932], [8.159, 1.452, 12.453], [2.268, 9.358, 15.787], [2.658, 4.487, 17.562], [2.211, 4.22, 13.723], [7.458, 6.224, 16.304]]}, "structure_after_r2SCAN": {"cell_angstrom": [10.5, 10.5, 29.0], "elements": "Si O Si O O O O O O Si O O Si O O O Si O O O Si O O O Si O O O O O Si O Si Si Si Si Si Si O O O O O Si Si O O O Si O O Si O Si Si O O Si O Si O O O O Si O O O O O Si O O O O Hf O O O O Hf O O Hf O Hf Hf O O O O O Hf O Hf O Hf O Hf Hf Hf O Hf O Hf O Hf O Hf O O Hf O O Hf O Hf O O O O O O Hf Hf Hf Hf O O O O Hf O O O O O O O O O Hf O O O Ca O O V O O O Ca O O Ca O Ca Ca V O Ca O", "tags": "1101011001111011100000001111101011110001110010010010100110011011100100011222211212221212111121121112121222112221121122111211122112222222111122121111111111111111111", "positions_angstrom": [[10.01, 5.192, 10.955], [6.705, 4.74, 12.076], [9.562, 9.841, 6.568], [6.883, 9.001, 10.646], [8.583, 8.67, 5.96], [9.514, 3.92, 10.086], [2.679, 1.871, 12.918], [3.155, 3.699, 8.123], [9.185, 4.072, 5.863], [3.612, 6.068, 11.451], [3.772, 9.769, 10.673], [6.784, 3.652, 14.633], [6.433, 7.92, 9.528], [2.905, 9.26, 7.855], [2.19, 8.018, 9.938], [7.675, 1.982, 10.498], [3.445, 8.831, 9.324], [1.441, 1.63, 7.558], [7.373, 2.01, 6.042], [2.531, 6.176, 7.573], [7.741, 3.559, 6.494], [5.068, 5.57, 7.852], [2.299, 7.861, 5.632], [6.284, 1.317, 8.314], [4.144, 9.007, 12.123], [1.366, 2.76, 9.856], [1.631, 2.576, 15.093], [4.252, 8.605, 15.661], [8.284, 9.704, 12.824], [8.574, 0.166, 7.585], [7.013, 8.954, 12.276], [7.752, 3.458, 8.15], [1.196, 7.4, 11.046], [6.887, 2.544, 9.264], [5.516, 3.766, 11.558], [5.733, 2.539, 14.22], [7.122, 0.737, 7.058], [2.515, 6.272, 5.955], [0.587, 4.054, 7.578], [2.951, 9.157, 13.131], [4.175, 4.652, 12.038], [3.515, 5.7, 9.912], [2.121, 0.061, 5.654], [1.067, 1.28, 5.99], [7.339, 6.14, 11.691], [4.037, 5.784, 5.478], [10.129, 0.573, 5.655], [10.248, 1.606, 11.673], [3.575, 5.255, 8.407], [0.416, 9.106, 7.079], [4.24, 2.809, 14.876], [7.108, 8.424, 6.659], [8.932, 5.97, 11.85], [5.492, 5.781, 6.292], [1.964, 9.177, 6.529], [4.878, 8.1, 9.077], [4.471, 7.395, 11.788], [1.657, 3.068, 8.295], [7.347, 8.009, 8.218], [0.088, 2.9, 10.855], [6.788, 6.484, 10.214], [6.373, 9.893, 6.499], [2.12, 6.366, 12.004], [0.305, 6.34, 10.18], [2.924, 1.796, 14.502], [0.985, 2.749, 5.28], [1.237, 5.369, 5.407], [5.595, 2.516, 12.564], [6.233, 7.219, 6.026], [6.572, 4.59, 5.966], [0.334, 4.105, 5.978], [5.616, 3.425, 9.98], [0.645, 9.8, 19.087], [2.353, 8.303, 21.196], [0.59, 3.37, 23.012], [4.102, 7.19, 21.483], [5.847, 5.783, 20.998], [0.554, 4.431, 18.468], [2.424, 1.887, 17.441], [7.606, 0.563, 22.948], [4.121, 3.018, 17.569], [4.098, 3.374, 23.01], [0.596, 0.561, 22.954], [4.096, 1.939, 21.485], [10.04, 1.33, 17.1], [0.602, 7.187, 21.49], [9.448, 5.638, 18.904], [7.594, 3.373, 23.008], [7.769, 4.594, 18.417], [9.378, 6.779, 17.322], [0.618, 1.811, 19.413], [0.417, 8.452, 11.927], [9.344, 4.522, 22.585], [5.714, 4.187, 17.161], [5.845, 5.525, 18.82], [2.34, 0.526, 21.0], [9.474, 0.492, 18.784], [3.547, 0.395, 15.033], [7.656, 4.4, 16.299], [2.344, 4.522, 22.585], [2.192, 0.491, 18.892], [5.846, 3.054, 21.19], [4.079, 8.248, 17.789], [4.094, 5.814, 22.951], [0.592, 1.936, 21.483], [4.108, 8.622, 23.012], [7.602, 7.864, 17.22], [2.447, 6.938, 17.377], [5.847, 4.524, 22.579], [7.601, 8.622, 23.009], [5.852, 8.306, 21.188], [5.733, 0.494, 18.902], [0.662, 6.834, 19.404], [9.345, 5.782, 21.004], [2.294, 5.538, 18.893], [5.369, 1.322, 17.066], [9.355, 9.775, 22.581], [9.355, 8.304, 21.196], [5.981, 9.38, 17.68], [3.907, 9.782, 19.045], [8.8, 9.372, 17.776], [0.606, 8.619, 23.017], [4.044, 4.42, 19.082], [5.601, 10.204, 15.714], [0.618, 2.937, 16.898], [7.597, 1.938, 21.479], [5.855, 9.772, 22.58], [7.503, 6.989, 19.267], [4.212, 1.829, 19.332], [5.849, 0.53, 20.998], [7.593, 5.815, 22.957], [7.602, 7.189, 21.484], [4.098, 0.563, 22.953], [2.343, 3.05, 21.2], [9.35, 0.529, 20.993], [2.338, 5.778, 21.002], [5.611, 6.893, 17.33], [3.541, 5.793, 14.644], [4.073, 6.947, 19.365], [0.987, 5.307, 14.999], [0.596, 5.811, 22.962], [2.353, 9.772, 22.585], [7.568, 1.305, 19.261], [9.344, 3.057, 21.191], [7.026, 7.35, 12.738], [1.448, 0.15, 12.17], [5.551, 9.505, 12.789], [9.49, 3.795, 16.146], [2.296, 5.941, 15.744], [6.393, 1.088, 14.458], [7.02, 8.824, 15.419], [2.282, 9.599, 16.932], [0.453, 8.274, 17.605], [0.982, 10.13, 14.499], [0.455, 4.196, 11.896], [5.639, 6.905, 14.839], [1.585, 7.753, 15.165], [9.9, 8.432, 13.916], [8.084, 1.439, 12.518], [2.319, 9.349, 15.192], [2.638, 4.51, 16.91], [2.134, 4.158, 13.374], [7.542, 6.234, 15.722]]}, "run_times": ["melt and quench of 2 cells with the learned potential PET-MAD, 64 runs (163 atoms): 2,409 to 5,309 s each on 4 vCPUs (AMD EPYC, Intel Xeon).", "r²SCAN relaxation, 127 runs (163 atoms): 123 to 1,104 s each on 16 vCPUs (AMD EPYC, Intel Xeon).", "HSE06 single point, 4 runs (163 atoms): 705 to 958 s each on 16 vCPUs (AMD EPYC, Intel Xeon)."]}